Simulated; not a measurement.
{"series": "surface segregation, as the face changes (dopant: Ga; its sublattice: cation sites; crystal: InAs; cover: none)", "what_changes": "the face", "about": "These values are gathered from the members' own records, and the series may have further members that aren't given here. A pair of members is compared in the methods that have both. The methods disagree on it if two put it in opposite orders, each by more than any stated margin, and it's otherwise too close to tell if one is within that margin. Signs are counted likewise. A percentage is null where the mean size is within the margin. Agreement between methods doesn't show that they're right.", "quantities": [{"quantity": "the segregation energy from a deep layer to the lowest site in the outermost layer of the atoms that it replaces, with any cover left in place, in eV", "methods_and_checks": ["Plane-wave PAW DFT on slabs in the DFT code, with no zero-point terms. The structures were relaxed with r²SCAN+rVV10, and any other method is a single point on those. This sort of step missed our check against measurements. Against 6 measured segregation enthalpies on Si(001) and Ge(001), r²SCAN+rVV10 was off by 0.29 eV on average (53% of their mean size), and too low in 4. On the same structures the error was 0.30 eV (53%) in HSE06-D3(BJ), 0.26 eV (47%) in rev-vdW-DF2, 0.28 eV (51%) in RPBE. Of 9 differences over 0.3 eV between those cases, r²SCAN+rVV10 had the right sign in 8, and was off by 0.39 eV (72%) on average. The references are all one laboratory's, from growth that may not have reached equilibrium, and no compound was checked. RPBE has no dispersion term, so can put a state that dispersion binds, as it does a large adsorbed molecule, far too high. The methods' agreement is therefore also counted without it. "], "members": [{"member": "(001)-β2(2×4)", "r²SCAN+rVV10": 0.1, "HSE06-D3(BJ)": 0.12, "rev-vdW-DF2": 0.1, "RPBE": 0.09}, {"member": "(110)", "r²SCAN+rVV10": 0.04, "HSE06-D3(BJ)": 0.04, "rev-vdW-DF2": 0.06, "RPBE": 0.05, "ωB97M-V": 0.0}, {"member": "(111)B-2×2", "r²SCAN+rVV10": -0.15, "HSE06-D3(BJ)": -0.17, "rev-vdW-DF2": -0.12, "RPBE": -0.15, "ωB97M-V": -0.17}], "agreement": {"margin": 0.03, "all methods but RPBE": {"on_each_member's_sign": {"agree": 2, "disagree": 0, "too_close_to_tell": 1}, "on_each_pair's_order": {"agree": 3, "disagree": 0}}, "all methods": {"on_each_member's_sign": {"agree": 2, "disagree": 0, "too_close_to_tell": 1}, "on_each_pair's_order": {"agree": 3, "disagree": 0}}, "HSE06-D3(BJ) against r²SCAN+rVV10": {"on_each_member's_sign": {"agree": 3, "disagree": 0}, "on_each_pair's_order": {"agree": 3, "disagree": 0}, "mean_difference": 0.0, "mean_absolute_difference_as_percent_of_the_mean_size": 13.8, "mean_absolute_difference_in_changes_between_members_as_percent_of_their_mean_size": 16.0}, "rev-vdW-DF2 against r²SCAN+rVV10": {"on_each_member's_sign": {"agree": 3, "disagree": 0}, "on_each_pair's_order": {"agree": 3, "disagree": 0}, "mean_difference": 0.0167, "mean_absolute_difference_as_percent_of_the_mean_size": 17.2, "mean_absolute_difference_in_changes_between_members_as_percent_of_their_mean_size": 12.0}, "ωB97M-V against r²SCAN+rVV10": {"on_each_member's_sign": {"agree": 1, "disagree": 0, "too_close_to_tell": 1}, "on_each_pair's_order": {"agree": 1, "disagree": 0}, "mean_difference": -0.03, "mean_absolute_difference_as_percent_of_the_mean_size": 31.6, "mean_absolute_difference_in_changes_between_members_as_percent_of_their_mean_size": 10.5}, "RPBE against r²SCAN+rVV10": {"on_each_member's_sign": {"agree": 3, "disagree": 0}, "on_each_pair's_order": {"agree": 3, "disagree": 0}, "mean_difference": 0.0, "mean_absolute_difference_as_percent_of_the_mean_size": 6.9, "mean_absolute_difference_in_changes_between_members_as_percent_of_their_mean_size": 8.0}}}, {"quantity": "the segregation energy from a deep layer to the lowest site in the second outermost layer of the atoms that it replaces, with any cover left in place, in eV", "methods_and_checks": ["Plane-wave PAW DFT on slabs in the DFT code, with no zero-point terms. The structures were relaxed with r²SCAN+rVV10, and any other method is a single point on those. This sort of step missed our check against measurements. Against 6 measured segregation enthalpies on Si(001) and Ge(001), r²SCAN+rVV10 was off by 0.29 eV on average (53% of their mean size), and too low in 4. On the same structures the error was 0.30 eV (53%) in HSE06-D3(BJ), 0.26 eV (47%) in rev-vdW-DF2, 0.28 eV (51%) in RPBE. Of 9 differences over 0.3 eV between those cases, r²SCAN+rVV10 had the right sign in 8, and was off by 0.39 eV (72%) on average. The references are all one laboratory's, from growth that may not have reached equilibrium, and no compound was checked. RPBE has no dispersion term, so can put a state that dispersion binds, as it does a large adsorbed molecule, far too high. The methods' agreement is therefore also counted without it. "], "members": [{"member": "(001)-β2(2×4)", "r²SCAN+rVV10": -0.01, "HSE06-D3(BJ)": -0.02, "rev-vdW-DF2": -0.02, "RPBE": -0.03}, {"member": "(110)", "r²SCAN+rVV10": -0.01, "HSE06-D3(BJ)": -0.02, "rev-vdW-DF2": 0.01, "RPBE": 0.01, "ωB97M-V": -0.01}, {"member": "(111)B-2×2", "r²SCAN+rVV10": 0.09, "HSE06-D3(BJ)": 0.09, "rev-vdW-DF2": 0.08, "RPBE": 0.06, "ωB97M-V": 0.1}], "agreement": {"margin": 0.03, "all methods but RPBE": {"on_each_member's_sign": {"agree": 1, "disagree": 0, "too_close_to_tell": 2}, "on_each_pair's_order": {"agree": 2, "disagree": 0, "too_close_to_tell": 1}}, "all methods": {"on_each_member's_sign": {"agree": 1, "disagree": 0, "too_close_to_tell": 2}, "on_each_pair's_order": {"agree": 2, "disagree": 0, "too_close_to_tell": 1}}, "HSE06-D3(BJ) against r²SCAN+rVV10": {"on_each_member's_sign": {"agree": 1, "disagree": 0, "too_close_to_tell": 2}, "on_each_pair's_order": {"agree": 2, "disagree": 0, "too_close_to_tell": 1}, "mean_difference": -0.00667, "mean_absolute_difference_as_percent_of_the_mean_size": 18.2, "mean_absolute_difference_in_changes_between_members_as_percent_of_their_mean_size": 10.0}, "rev-vdW-DF2 against r²SCAN+rVV10": {"on_each_member's_sign": {"agree": 1, "disagree": 0, "too_close_to_tell": 2}, "on_each_pair's_order": {"agree": 2, "disagree": 0, "too_close_to_tell": 1}, "mean_difference": 0.0, "mean_absolute_difference_as_percent_of_the_mean_size": 36.4, "mean_absolute_difference_in_changes_between_members_as_percent_of_their_mean_size": 30.0}, "ωB97M-V against r²SCAN+rVV10": {"on_each_member's_sign": {"agree": 1, "disagree": 0, "too_close_to_tell": 1}, "on_each_pair's_order": {"agree": 1, "disagree": 0}, "mean_difference": 0.005, "mean_absolute_difference_as_percent_of_the_mean_size": 10.0, "mean_absolute_difference_in_changes_between_members_as_percent_of_their_mean_size": 10.0}, "RPBE against r²SCAN+rVV10": {"on_each_member's_sign": {"agree": 1, "disagree": 0, "too_close_to_tell": 2}, "on_each_pair's_order": {"agree": 2, "disagree": 0, "too_close_to_tell": 1}, "mean_difference": -0.01, "mean_absolute_difference_as_percent_of_the_mean_size": 63.6, "mean_absolute_difference_in_changes_between_members_as_percent_of_their_mean_size": 50.0}}}]}